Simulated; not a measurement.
{"property": "formation energy and charge levels of a defect in a 2D semiconductor or insulator", "host": "monolayer MoSe₂ (2H)", "formula": "MoSe2", "defect": "an adatom of Cs", "symbol": "Cs_ad", "series": ["Adatoms on monolayer MoSe₂, with what is put in changing", "Monolayers with Cs as an adatom, with the host changing"], "method": "Plane-wave PAW DFT in our DFT code, on a free-standing monolayer that repeats only in its plane, with no symmetry and no vibrations. r²SCAN+rVV10 made 76 rough relaxations in a cell of 48 sites at one k-point, from different sites, remade bonds, random moves and net spins, and from the lowest neutral shapes among 120 relaxations in the learned potential PET-MAD and in another. r²SCAN+rVV10 relaxed the lowest few at each charge in the main cell of 108 sites at Γ, and HSE06, which has no dispersion here, relaxed the lowest few of those, and each charge's shape at the next. r²SCAN+rVV10 also tried HSE06's lowest. rev-vdW-DF2 relaxed only r²SCAN+rVV10's lowest, or failing that HSE06's. Each of these three functionals has its own lattice, which is held. Forces were brought under 0.025 eV/Å. The charges from −2 to +2 were tried. The screened hybrid is a single point on HSE06's structure. It is r²SCAN with a share of exact exchange that follows the sheet's calculated screening, from 6% at short range to 100% at long range. Spin–orbit coupling is only in the values that name it, which are single points with any moment along the normal. Each listed charge's lowest state in the main cell was tested by our DFT code's search for lower electronic states. A charged cell is corrected to a lone defect by our own form of the dielectric-slab correction (after Komsa and others, Phys. Rev. X 4, 031044), with r²SCAN+rVV10's static polarisabilities and the far atoms' potentials.", "lab_check_and_known_error": "This kind missed its lab check for levels, sites and ionisation energies, and passed it for the type of doping. The levels were measured by tunnelling in Mo and W dichalcogenides on substrates, while these sheets are free, and are themselves uncertain by 0.1 to 0.35 eV. With spin–orbit shifts added, HSE06's one-electron levels missed 21 measured depths by 0.30 eV on average (14% of the gap, against a mark of 10%), mostly by being shallower, and ordered 87% of clearly different pairs rightly. Its charge transition levels missed 12 by 0.29 eV (15%), the screened hybrid's by 0.27 (14%), and both ordered only 55% rightly. HSE06 had the measured type of doping in 24 of 26 cases, and the site, shape or spin in 10 of 14, some of them measured on thicker crystals, and two hosts' ionisation energies missed by 3% on average. Before doubtful measurements were set aside those were 25 of 29, 10 of 15 and, for three hosts, 6%. No formation energy was checked against a measurement. In r²SCAN+rVV10, and mostly in Mo and W dichalcogenides, a cell about twice as large moved formation energies and levels by 0.02 eV on average (under 1% of the mean energy or gap), though a shallow carrier's can move by 0.2. In that functional VASP repeated 49 formation energies to 0.02 eV on average (0.7% of their mean size), and 99 levels to under 0.01 eV (0.3% of the gap). In 59 cases from across this kind, a search with three times the starts found an HSE06 state that was over 0.1 eV lower (4% of a typical gap) at 10 of 195 charges, by up to 0.85 eV, though at none in a Mo or W dichalcogenide.", "definitions": "A defect counts as named while its guests stay near their sites and no other atom leaves its own by most of a bond. Other defects of the same atoms, such as swaps, weren't searched in full. Charge transition levels are thermodynamic, between the lowest shapes and spins found at each charge, and include the weakly screened energy of charging a sheet in vacuum. Of the band gaps, only the screened hybrid's and G₀W₀'s have that energy too, so a level just beyond another method's edge (a negative depth) can be inside a free sheet's gap. The screened hybrid's depths can be a few tenths of an eV too large, as its gap is mostly wider than G₀W₀'s and lacks spin–orbit coupling. A substrate or a dielectric would narrow the gap, and make donors and acceptors shallower. A carrier spreads over the cell if its mean weight on the outer half of the atoms is over 60% of that on all. A charge that is only such a carrier isn't counted, and a method that doesn't hold a charge has no value for its levels. A defect that is positive at mid-gap acts as a donor, and one that is negative as an acceptor, while a neutral one may still be a deep trap. There two charges are given where a level lies within 0.1 eV, and a neutral defect's spread carrier counts as given up. The screening length is 2π times the in-plane polarisability. One-electron levels are Kohn–Sham eigenvalues above that method's valence band, aligned by the far atoms with no charge correction. They're among the ten bands on either side of the last filled one, less those that spread over the cell. Without spin or spin–orbit coupling each holds two electrons. HSE06's solid reservoirs have r²SCAN+rVV10's cells, which are scaled to its own minimum unless they hold layers, chains or molecules. In a limit that is rich in one of the host's elements, the monolayer sets the other's, and no further compound is considered. A method in which the monolayer is unstable against its elements has no such limits. Heights count from the bent sheet, and nearest atoms are in Å from the defect's middle, with z along the normal. Moments are Hirshfeld's. A small v is a vacancy.", "notes": ["At the charge +2 a relaxation of the main cell gave no result in r²SCAN+rVV10, so a state or a level may be missing.", "At the charge -1, r²SCAN+rVV10 didn't hold a further electron at the defect.", "At the charge -2, r²SCAN+rVV10 didn't hold a further electron at the defect."], "host_values": {"lattice_constants_Å": {"HSE06": [3.281], "r²SCAN+rVV10": [3.304], "rev-vdW-DF2": [3.304]}, "bonds_in_HSE06_Å": {"Mo–Se": [2.51]}, "band_gap_eV": {"HSE06": 1.98, "screened hybrid": 2.44, "r²SCAN+rVV10": 1.57, "rev-vdW-DF2": 1.49, "r²SCAN+rVV10 with spin–orbit coupling": 1.46, "G₀W₀ from r²SCAN, on HSE06's structure": 2.18}, "valence_band_from_the_vacuum_eV": {"HSE06": -5.72, "screened hybrid": -5.99, "r²SCAN+rVV10": -5.58, "rev-vdW-DF2": -5.53, "r²SCAN+rVV10 with spin–orbit coupling": -5.48}, "static_screening_length_in_r²SCAN+rVV10_Å": 49.5, "carriers_trapped_by_the_perfect_sheet": {"about": "In the same cells and methods, the sheet with no defect was searched for a pair of holes or of electrons that traps itself, from joined atoms and broken bonds, and in HSE06 for a single carrier, from a few distortions. A positive depth means that they are lower trapped than in the band, and a negative one that the state is metastable. No barrier to trapping was calculated, and none of this was checked against a measurement.", "states": [{"carriers": "an electron", "structure_in_HSE06": "No bond is made or broken. The largest moment is 0.53 μB, on Mo.", "transition": "(0/-1)", "below_the_conduction_band_eV": {"HSE06": -0.29, "screened hybrid": -0.07}}]}, "formation_energy_eV_per_formula_unit": {"HSE06": -2.31, "r²SCAN+rVV10": -2.05, "rev-vdW-DF2": -1.85}}, "formation_energy_when_neutral_eV": {"caution": "Some of these results are doubtful; see the notes after them.", "from bcc Cs": {"HSE06": -0.8, "r²SCAN+rVV10": -1.2, "rev-vdW-DF2": -0.9}, "notes_on_the_results": {"caution": ["The defect overlaps its images, so this value depends on the cell's size. In r²SCAN+rVV10 it moves by +0.17 eV from Γ to the zone's boundary. In r²SCAN+rVV10 and rev-vdW-DF2 a carrier spreads over the cell, unlike in HSE06."]}}, "energy_released_as_the_free_neutral_atom_joins_the_sheet_eV": {"HSE06": 1.48, "r²SCAN+rVV10": 1.96, "rev-vdW-DF2": 1.6}, "charge_with_the_Fermi_level_at_mid_gap": {"HSE06": "+1", "screened hybrid": "+1", "r²SCAN+rVV10": "+1", "rev-vdW-DF2": "+1"}, "charges_stable_within_the_gap": {"HSE06": [1, 0], "screened hybrid": [1, 0]}, "charge_transition_levels": [{"transition": "(+1/0)", "caution": "Some of these results are doubtful; see the notes after them.", "from_the_vacuum_eV": {"HSE06": -4.17, "screened hybrid": -4.2, "r²SCAN+rVV10": -4.35, "rev-vdW-DF2": -4.36, "r²SCAN+rVV10 with spin–orbit coupling": -4.35}, "above_the_valence_band_eV": {"HSE06": 1.55, "screened hybrid": 1.79, "r²SCAN+rVV10": 1.23, "rev-vdW-DF2": 1.17, "r²SCAN+rVV10 with spin–orbit coupling": 1.13}, "below_the_conduction_band_eV": {"HSE06": 0.42, "screened hybrid": 0.65, "r²SCAN+rVV10": 0.34, "rev-vdW-DF2": 0.32, "r²SCAN+rVV10 with spin–orbit coupling": 0.33}, "notes_on_the_results": {"caution": ["The defect overlaps its images, so this value depends on the cell's size. In r²SCAN+rVV10 it moves by +0.17 eV from Γ to the zone's boundary. In the screened hybrid, r²SCAN+rVV10, rev-vdW-DF2 and r²SCAN+rVV10 with spin–orbit coupling a carrier spreads over the cell, unlike in HSE06."]}}], "agreement_of_the_methods": "HSE06, r²SCAN+rVV10 and rev-vdW-DF2 agree on the sign of the formation energy from the elements, and span 0.40 eV, or 33% of the largest. HSE06, screened hybrid, r²SCAN+rVV10 and rev-vdW-DF2 agree on its charge at mid-gap. From the vacuum, the 4 functionals' (+1/0) levels span 0.19 eV, or 10% of HSE06's gap.", "states": [{"charge": 1, "method": "HSE06", "net_spin_μB": 0, "structure": "One Cs lies 3.18 Å beyond the sheet's outer plane of atoms, in line with a site of Mo along the normal, with 3 Se at 3.71 Å.", "Bader_charges_e": ["Cs +0.93"], "one_electron_levels_in_the_gap_eV": {"HSE06": [], "r²SCAN+rVV10 with spin–orbit coupling": []}, "charge_correction_eV": 1.16, "nearest_atoms": ["Cs 0.00 0.00 4.84", "Se 1.65 -0.95 1.66", "Se 0.00 1.91 1.66", "Se -1.65 -0.95 1.66", "Mo 0.00 0.00 0.02"]}, {"charge": 0, "method": "HSE06", "net_spin_μB": 1, "structure": "One Cs lies 2.96 Å beyond the sheet's outer plane of atoms, in line with a site of Mo along the normal, with 3 Se at 3.54 Å and 1 Mo at 4.60 Å.", "largest_moments_μB": ["Mo 0.34", "Mo 0.10", "Mo 0.09", "Mo 0.09", "Mo 0.08", "Mo 0.08", "Mo 0.08"], "Bader_charges_e": ["Cs +0.89"], "one_electron_levels_in_the_gap_eV": {"HSE06": ["1.70: up, filled, 82% on Mo, 17% on Se"], "r²SCAN+rVV10 with spin–orbit coupling": []}, "nearest_atoms": ["Cs 0.00 0.00 4.62", "Se 0.00 1.92 1.64", "Se 1.66 -0.96 1.64", "Se -1.66 -0.96 1.64", "Mo 0.00 0.00 0.01"]}], "lowest_neutral_shapes_of_the_search": [{"method": "r²SCAN+rVV10, roughly, in the small cell", "above_the_lowest_eV": 0.0, "net_spin_μB": 1, "structure": "One Cs lies 2.88 Å beyond the sheet's outer plane of atoms, in line with a site of Mo along the normal, with 3 Se at 3.46 (×2) and 3.49 Å and 1 Mo at 4.53 Å."}, {"method": "r²SCAN+rVV10, roughly, in the small cell", "above_the_lowest_eV": 0.02, "net_spin_μB": 1, "structure": "One Cs lies 2.88 Å beyond the sheet's outer plane of atoms, in a hollow, with 3 Se at 3.45, 3.48 and 3.50 Å."}], "run_times": ["r²SCAN+rVV10 single point in our DFT code (48 atoms): 16 s on 4 vCPUs (AMD EPYC).", "r²SCAN+rVV10 rough relaxations of the search, up to eight in turn, in our DFT code, 16 runs (49 atoms): 36 to 9,215 s each on 4 vCPUs (AMD EPYC, AMD EPYC 9755).", "relaxations with a learned potential, and not DFT (49 atoms): 3 s on one shared H100.", "relaxations with the learned potential PET-MAD, and not DFT (49 atoms): 116 s on 16 vCPUs (AMD EPYC).", "r²SCAN+rVV10 single point in our DFT code, 4 runs (108 to 109 atoms): 37 to 503 s each on 16 vCPUs (AMD EPYC, Intel Xeon 6975P-C, Intel Xeon Platinum 8488C).", "r²SCAN+rVV10 relaxation in our DFT code, 9 runs (109 atoms): 104 to 1,096 s each on 16 vCPUs (AMD EPYC 9755, Intel Xeon 6975P-C).", "HSE06 single point in our DFT code (108 atoms): 18 s on one H200.", "HSE06 relaxation in our DFT code, 4 runs (109 atoms): 13 to 28 s each on one H100.", "HSE06 search for a lower electronic state in our DFT code, 2 runs (109 atoms): 55 to 68 s each on one H100.", "r²SCAN+rVV10 search for a lower electronic state in our DFT code, 2 runs (109 atoms): 841 to 1,954 s each on 16 vCPUs (AMD EPYC 9755, Intel Xeon Platinum 8488C).", "screened hybrid single point in our DFT code (108 atoms): 23 s on one H200.", "screened hybrid single point with a search for a lower electronic state in our DFT code, 2 runs (109 atoms): 44 to 163 s each on one H100.", "rev-vdW-DF2 single point in our DFT code (108 atoms): 30 s on 16 vCPUs (AMD EPYC).", "rev-vdW-DF2 relaxation with a search for a lower electronic state in our DFT code, 2 runs (109 atoms): 137 to 284 s each on 16 vCPUs (AMD EPYC 9755, Intel Xeon 6975P-C).", "r²SCAN+rVV10 spin–orbit single point in our DFT code (108 atoms): 14 s on one H200.", "r²SCAN+rVV10 spin–orbit single point with a search for a lower electronic state in our DFT code, 2 runs (109 atoms): 23 to 72 s each on one H100."]}